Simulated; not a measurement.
{"property": "XPS core-level shifts at a defect", "host": "bixbyite In₂O₃", "formula": "In2O3", "space_group": "Ia-3", "defect": "Bi on a site of In", "symbol": "Bi_In(0)", "charge": 0, "series": ["Core-level shifts of Bi in bixbyite In₂O₃", "Core-level shifts of the host's atoms around a guest on a site of In in bixbyite In₂O₃"], "method": "Every value is calculated by DFT, and not measured, in the plane-wave PAW program VASP 6.6.1. The cell has 160 sites, on a lattice from r²SCAN in our DFT code, with one mean-value k-point, a cutoff of 410 eV and the PAW files Bi_d, In_d and O. The start is the lowest state of this charge in an earlier search of many sites, shapes and spins, in r²SCAN and HSE06. Its relaxation is in the meta-GGA r²SCAN, as a closed shell. That state's bonds, charges and core levels are used to choose at most three atoms, within 5.5 Å of the defect. On that structure, r²SCAN, the screened hybrid HSE06 and the GGA PBEsol give each one's binding energy as the difference of two total energies (ΔSCF), without and with a whole core hole. Its electron leaves the cell, the valence electrons relax, and the atoms and the other core electrons are held. The hole has no spin, and there is no spin–orbit coupling. Such an energy holds a constant of the PAW file, so only its shift is given, from a reference in the same supercell. Our own code aligns each cell with the perfect one by its far atoms' core levels, and takes out the potential of a charged defect's images, as Kumagai and Oba's point charges (Phys. Rev. B 89, 195205) in the crystal's calculated static permittivity. Bader charges are from critic2, with the smooth valence density summed in the whole density's basins, so they can differ from all-electron ones. The warm-ups start from neutral atoms' density, which in a charged cell draws a harmless warning from VASP's mixer (BRMIX).", "definitions": "A positive shift is to a higher binding energy. It's that between two peaks of one sample, with one Fermi level, in the limit of few defects. A defect that moves the Fermi level also moves all the peaks together, which isn't counted. A charged defect's own potential is counted, with no screening by free carriers or by a nearby defect of the other sign. The initial-state part is from the Kohn–Sham core level in the ground state, and the screening part is the rest, which is negative where the electrons screen the hole better than at the reference. The final state is the one that an SCF with a closed shell reached, and there are no satellites, widths or intensities. Few atoms lie beside a dilute defect, so a shift doesn't show that its peak could be seen. A small v is a vacancy.", "lab_check": "This method missed its lab check, whose mark was a mean miss of 25%. On 36 shifts of a host's atom with one or two known bonds changed, r²SCAN's mean miss was 0.63 eV, or 56% of the measured shifts' mean size (59% in HSE06 and 52% in PBEsol). Of the 34 that were measured at 0.3 eV or more, it gave 33 the right sign and 1 almost no shift, but it gave the smaller shift of Si–H in silicon the wrong sign. All are lines of O, C, Si, Ge or As, so no metal's line was checked, and none was measured at a lone defect in a bulk crystal. They are of the same bond at a surface, at an interface or in a film, where its strain, screening and charge differ. Our shift was too large in 13 of the 14 where our defect was charged (mostly O–H), and too small in 15 of the 22 where it was neutral. On 6 shifts between two forms of a guest, mostly in heavily doped or implanted samples, r²SCAN's mean miss was 2.55 eV (89%), with every sign right. Most of that miss is from two shifts in SiO₂ between forms of opposite charge, which it made about 2.5 times too large.", "known_error": "In our tests in r²SCAN, a cell about twice as large moved 35 shifts at 16 charged defects by a mean 0.02 eV (1.5% of their mean size) and at most 0.08, and 12 shifts at 6 neutral ones by a mean 0.04 eV (6%) and at most 0.15, at a deep defect in silicon. A cutoff of 600 eV with harder PAW files for the light elements moved 20 shifts by a mean 0.01 eV (0.7%). Like atoms' core levels in the perfect cells differ by up to 0.04 eV, and mostly by under 0.01, so a shift of under 0.1 eV means little. Searching 47 defects again, with three times the random moves, found a state that was over 0.1 eV lower at 5 of their 154 stable charges (3%), all in oxides.", "notes": ["Bi's PAW file holds its 5s and 5p shells frozen. It wasn't tested, but in our tests on gas molecules such files made W's and Pt's 4f shifts 31 and 4% larger than all-electron ΔSCF's in PySCF."], "lines": [{"line": "Bi 4f", "atom": "Bi1", "which": "the defect's own Bi", "neighbours_in_r²SCAN": "6 O at 2.25 to 2.36 Å", "Bader_charge_in_r²SCAN_e": 1.96, "against": "the line of Bi_In(+2) in the same crystal", "note": "With the hole in the reference the lowest empty level lies only 0.11 eV in r²SCAN and 0.05 eV in PBEsol above the highest filled one, at this k-point. So some charge may have fallen towards that hole, or another final state may lie close by, and this shift is less sure.", "shift_eV": {"r²SCAN": -1.72, "HSE06": -1.87, "PBEsol": -1.56}, "agreement_between_methods": "The three methods agree on the sign. They span 0.31 eV, or 18% of their mean size.", "parts_in_r²SCAN_eV": {"initial_state": -1.79, "screening": 0.07}, "alignment_and_images_included_in_r²SCAN_eV": -0.56, "reference_sites_in_r²SCAN": [{"neighbours": "6 O at 2.12 Å", "Bader_charge_e": 2.52}]}, {"line": "O 1s", "atom": "O5", "which": "the O whose bonds the defect changes most, or one of several such, which is on or near a site of its own, 2.3 Å from the nearest part of the defect", "neighbours_in_r²SCAN": "3 In at 2.13 to 2.23 Å and 1 Bi at 2.33 Å", "Bader_charge_in_r²SCAN_e": -1.27, "against": "the line of O in the perfect crystal", "shift_eV": {"r²SCAN": -0.1, "HSE06": -0.13, "PBEsol": -0.04}, "agreement_between_methods": "The three methods don't settle the sign, as at least one is within 0.1 eV of zero. They span 0.09 eV.", "parts_in_r²SCAN_eV": {"initial_state": 0.09, "screening": -0.19}, "alignment_and_images_included_in_r²SCAN_eV": 0.06, "reference_sites_in_r²SCAN": [{"neighbours": "4 In at 2.13 to 2.23 Å", "Bader_charge_e": -1.29}]}], "structure_in_r²SCAN": {"shape": "One Bi lies on a 6-fold site of In, with 6 O at 2.25 to 2.36 Å. The site of In that holds Bi is of kind 2 of 2, which has 6 O at 2.13 to 2.23 Å in the perfect crystal.", "largest_force_eV_per_Å": 0.02, "triplet_above_the_closed_shell_at_this_structure_and_k_point_eV": 1.59, "nearest_and_most_shifted_atoms": {"columns": "atom, x, y and z (Å from the defect's middle), Bader charge (e), and initial-state shift (eV; Bi 4f, In 3d and O 1s) from its own site in the perfect crystal, or for one of the defect's own atoms from its reference", "rows": ["Bi1 0.000 0.000 0.000 +1.96 -1.79", "O2 1.594 -1.044 -1.197 -1.28 +0.04", "O3 1.594 1.042 1.199 -1.28 +0.05", "O4 -0.881 -1.385 1.646 -1.27 +0.09", "O5 -0.884 1.386 -1.646 -1.27 +0.09", "O6 -1.291 -1.519 -1.261 -1.28 +0.02", "O7 -1.292 1.518 1.262 -1.28 +0.02", "In8 -2.254 -0.023 -2.562 +1.93 +0.04", "In9 -2.253 0.023 2.563 +1.93 +0.04", "In10 -2.253 2.563 -0.344 +1.93 +0.04", "In11 -2.252 -2.563 0.345 +1.93 +0.04", "In12 0.330 2.238 2.587 +1.93 +0.05", "In13 0.330 -2.240 -2.585 +1.93 +0.05", "O14 -3.570 0.959 -1.112 -1.29 +0.00", "O15 -3.569 -0.960 1.114 -1.29 +0.00", "In16 2.897 -0.021 -2.572 +1.93 +0.02", "O17 4.324 1.345 1.571 -1.29 -0.04", "In18 5.061 -0.001 0.001 +1.93 -0.05"]}, "references": {"Bi_In(+2)": "One Bi lies on a 6-fold site of In, with 6 O at 2.12 Å. The site of In that holds Bi is of kind 1 of 2, which has 6 O at 2.18 Å in the perfect crystal."}, "primitive_cell_Å": ["5.0785 5.0785 5.0785", "5.0785 -5.0785 -5.0785", "-5.0785 5.0785 -5.0785"], "supercell_matrix": [[-1, 1, 0], [-1, -1, -2], [-1, -2, -1]], "nearest_image_Å": 14.4}, "run_times": ["r²SCAN relaxation in VASP, with core levels and a triplet's single point, 2 runs (160 atoms): 987 to 1,904 s each on 16 vCPUs (AMD EPYC, Intel Xeon).", "r²SCAN relaxation of the perfect cell in VASP, with core levels and Bader charges (160 atoms): 545 s on 16 vCPUs (AMD EPYC).", "r²SCAN single point in VASP, and its Bader charges in critic2, 3 runs (160 atoms): 492 to 965 s each on 16 vCPUs (AMD EPYC, Intel Xeon).", "r²SCAN single points without a core hole and with each, in VASP, from a semilocal warm-up, 3 runs (160 atoms): 812 to 2,136 s each on 16 vCPUs (AMD EPYC).", "HSE06 single point without a core hole, in VASP, from a semilocal warm-up, 3 runs (160 atoms): 1,614 to 2,768 s each on 16 vCPUs (AMD EPYC, Intel Xeon).", "HSE06 single point with a core hole, in VASP, from a semilocal warm-up, 4 runs (160 atoms): 2,149 to 2,764 s each on 16 vCPUs (AMD EPYC).", "PBEsol single points without a core hole and with each, in VASP, from a semilocal warm-up, 3 runs (160 atoms): 446 to 1,260 s each on 16 vCPUs (AMD EPYC).", "PBEsol single point without a core hole, in VASP, from a semilocal warm-up (160 atoms): 215 s on 16 vCPUs (AMD EPYC)."]}